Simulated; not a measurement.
{"title": "On bare monoclinic HfO₂(-111), one Hf atom takes 3 CF₃COO", "sort": "removal by an acid", "process": "A model of a step in thermal atomic layer etching. Materials and reagents are varied systematically, so this pair needn't be a known or workable etch.", "surface": "bare monoclinic HfO₂(-111). The reacting atom is one of the top Hf atoms, chosen for its low coordination. It starts with 6 O as neighbours.", "notation": "Each energy is that of its equation's right side less the left, so it's negative where energy is released. What isn't in square brackets is a gas.", "series": [{"series": "On oxides, a metal atom takes 3 CF₃COO", "what_changes": "the surface", "here": "bare monoclinic HfO₂(-111)"}, {"series": "On bare monoclinic HfO₂(-111), one Hf atom takes 3 of an anionic ligand", "what_changes": "the ligand", "here": "CF₃COO"}, {"series": "On bare monoclinic HfO₂(-111), one Hf atom takes one CF₃COO after another", "what_changes": "their number", "here": 3}], "method": {"slab": "The slab was cut from the bulk crystal, with 3 trilayers, of which the lowest is held. Its back is bare and relaxed. For this record DFT relaxed all but the 36 held atoms of the slab's 108 (Hf₃₆O₇₂), in a periodic cell of 11.87 by 12.09 Å at 114° (1.31 nm²) that is 27.5 Å high.", "dft": "Plane-wave PAW DFT in our DFT code, with a cutoff of 570 eV (around which the plane waves fade out), the Γ point alone, Gaussian smearing of 0.02 eV and a dipole correction. Each gas is one molecule in a box, at the same cutoff. Structures were converged on r²SCAN+rVV10's own forces, to 0.03 eV/Å unless a doubt says otherwise, by our optimiser, in which a learned potential only chooses the next point. Each energy is then a single point with a search for lower electronic states, magnetic ones included. The values in HSE06-D3(BJ), rev-vdW-DF2, RPBE and ωB97M-V are such single points on r²SCAN+rVV10's structures, and not those methods' own minima or saddles. RPBE has no dispersion term, so can put a state that dispersion binds, as it does a large adsorbed molecule, far too high.", "search": "Each changed surface was searched with the potential PET-MAD-S 1.6, learned from r²SCAN without spin, with D3(BJ) added, in 480 to 624 relaxations from random starts, short hot dynamics, ligands placed anew, hops of anions and hops of protons. Only forms in which every ligand is whole and bonded to the reacting atom, and no other metal atom has moved by over 1.6 Å, were counted. Those counts include a deeper search, from new starts and with more moves of anions, for the surface with 2 CF₃COO on its Hf atom and 2 H on its O atoms and the surface with 3 CF₃COO on its Hf atom and 3 H on its O atoms. For the surface with 2 CF₃COO on its Hf atom and 2 H on its O atoms, DFT also relaxed a form that was found from another start, or on the matching slab of Zr. Molecules' shapes and spins were searched with the learned potential OrbMol-v2. DFT relaxed the lowest one or few of each, and its own lowest is given. A lower form may exist."}, "known_errors": ["This sort missed our check against whether acetylacetone etches oxide powders continuously, a little or not at all, which tests only an order. Over 9 cases, the energy of an atom's whole removal from one flat face in r²SCAN+rVV10 put 7 of 20 like pairs (35%) in the measured order, where the mark was 75% and chance gives 50%. So these energies alone don't tell which oxides an acid etches. No other acid was tested. Split afterwards, 4 of 6 pairs of one valence were right, but only 3 of the other 14. The likely reason is that these energies lack the entropy of the gas that is used up, and so favour a metal that takes more ligands.", "A search with twice the effort and another seed led DFT to a form of one of the changed surfaces over 0.1 eV lower in 11 of 46 repeated cases (by up to 1.33 eV). Those repeats were made without any deeper search. On halides, slabs with 1.5 to 2.1 times the atoms changed 12 cases' energies by 0.076 eV on average (2.1% of their mean size), and by at most 0.22. VASP, on the same structures and where it found the same total moments, changed 26 cases' energies by 0.035 eV on average (1.3% of their mean size), and by at most 0.18. A finer k-mesh changed 24 cases' energies by 0.007 eV on average (0.2% of their mean size), and by at most 0.08.", "With two or more ligands on the atom, one search alone can miss a far lower form. ", "Molecules and crystals passed our check of the changes between like cases, against measured or tabulated enthalpies, which include the vibrations that these energies lack. r²SCAN+rVV10's mean errors, with their shares of the enthalpies' mean size, were 0.17 eV (5%) for 19 sublimations of halides, 0.10 eV (9%) for 13 gaseous dimers and adducts, 0.31 eV (33%) for 9 gas reactions that each exchange two to four F for Cl (half of it from InF₃ alone) and 0.33 eV (35%) for 4 reactions that form gaseous acetylacetonates. In the first two groups its values mostly lie above the enthalpies. On r²SCAN+rVV10's structures the four shares were 4, 8, 50 and 52% in HSE06-D3(BJ); 11, 10, 39 and 46% in rev-vdW-DF2; 43, 42, 41 and 53% in RPBE; 4, 5, 35 and 24% in ωB97M-V.", "Energies are electronic ones, extrapolated to no smearing, with no zero-point, thermal or entropy terms and no spin–orbit coupling. They hold for this slab and coverage, and the slab's size wasn't varied for this case.", "These are differences between minima. No barrier was calculated, nor any decomposition of the ligands, and each gas is the one written molecule, though some would condense or form larger ones."], "values": [{"quantity": "energy to take up the last ligand from its acid", "definition": "[the surface with 2 CF₃COO on its Hf atom and 2 H on its O atoms] + CF₃COOH → [the surface with 3 CF₃COO on its Hf atom and 3 H on its O atoms]", "eV": {"r²SCAN+rVV10": -2.16, "HSE06-D3(BJ)": -1.95, "rev-vdW-DF2": -1.77, "RPBE": -0.54, "ωB97M-V": -2.21}, "agreement": "The 4 methods with dispersion agree on the sign, and span 0.44 eV, or 20% of r²SCAN+rVV10's value. RPBE, without dispersion, has the same sign as r²SCAN+rVV10."}], "notes": ["In the search for the surface with 2 CF₃COO on its Hf atom and 2 H on its O atoms, the learned potential met a form 0.79 eV below the given one, in which a ligand was no longer bonded to the reacting atom, and which DFT didn't calculate. That form was passed over, so the state may be metastable.", "With 2 CF₃COO, 1 of the surface's own O has changed site. That state's energy includes this, on which the methods can differ much.", "In the search for the surface with 3 CF₃COO on its Hf atom and 3 H on its O atoms, the learned potential met a form 0.67 eV below its own lowest, in which a ligand was no longer bonded to the reacting atom, and which DFT didn't calculate. That form was passed over, so the state may be metastable.", "With 3 CF₃COO, 1 of the surface's own O has changed site. That state's energy includes this, on which the methods can differ much.", "With 3 CF₃COO, a ligand is mainly bonded to a neighbouring Hf atom."], "states": {"about": "All of these are r²SCAN+rVV10's, unless a key names another method. An atom's number is its place in the cell, and a bonded neighbour is any atom within about 1.3 times the sum of the covalent radii. A slab's gap and edges are those of the whole thin slab at its k-points, surface states and underside included, so they aren't the material's own. The dipole is the whole cell's, and is positive where its positive end is on top. Numbers differ from state to state. Positions are those of the reacting atom, its ligands and their bonded neighbours, or of the atoms around a vacancy, with the vacuum along +z.", "each": [{"state": "the starting surface", "formula": "Hf₃₆O₇₂", "bonded_neighbours_Å": {"Hf99": "O106 1.97, O75 1.99, O96 2.11, O78 2.24, O102 2.26, O105 2.26"}, "bonds_that_tie_it_to_the_surface_Å": {"Hf99": [1.97, 1.99, 2.11, 2.24, 2.26, 2.26]}, "bader_charges_e": {"Hf99": 2.69}, "gap_eV": {"r²SCAN+rVV10": 4.56, "HSE06-D3(BJ)": 5.67}, "band_edges_from_the_vacuum_eV": {"r²SCAN+rVV10": {"highest_filled": -6.86, "lowest_empty": -2.3}, "HSE06-D3(BJ)": {"highest_filled": -7.54, "lowest_empty": -1.87}}, "dipole_e_Å": 0.0}, {"state": "the surface with 2 CF₃COO on its Hf atom and 2 H on its O atoms", "formula": "Hf₃₆C₄H₂O₇₆F₆", "other_starts_relaxed_by_dft_lie_higher_by_eV": [0.2, 0.33, 0.33, 0.35], "bonded_neighbours_Å": {"Hf99": "O75 2.06, O96 2.08, O78 2.08, O105 2.19, O115 2.20, O102 2.21, O118 2.35", "H116": "O108 0.96", "H117": "O106 0.96"}, "bonds_that_tie_it_to_the_surface_Å": {"Hf99": [2.06, 2.08, 2.08, 2.19, 2.21]}, "ligands'_bonds_to_metal_atoms_Å": ["CF₃COO: O109–Hf89 2.24, O115–Hf99 2.20", "CF₃COO: O118–Hf82 2.27, O118–Hf99 2.35, O124–Hf88 2.35"], "rise_from_its_starting_place_Å": -0.01, "bader_charges_e": {"Hf99": 2.75, "O109": -1.28, "O115": -1.24, "O118": -1.3, "O124": -1.24, "sum over the ligands": -1.58}, "gap_eV": {"r²SCAN+rVV10": 3.87, "HSE06-D3(BJ)": 5.05}, "dipole_e_Å": 0.05}, {"state": "the surface with 3 CF₃COO on its Hf atom and 3 H on its O atoms", "formula": "Hf₃₆C₆H₃O₇₈F₉", "other_starts_relaxed_by_dft_lie_higher_by_eV": [0.17, 0.74, 0.98], "bonded_neighbours_Å": {"Hf99": "O96 2.06, O75 2.10, O78 2.11, O105 2.12, O102 2.17, O117 2.27, O130 2.40", "H116": "O108 0.98", "H131": "O107 0.97", "H132": "O106 0.96"}, "bonds_that_tie_it_to_the_surface_Å": {"Hf99": [2.06, 2.1, 2.11, 2.12, 2.17]}, "ligands'_bonds_to_metal_atoms_Å": ["CF₃COO: O109–Hf89 2.32, O109–Hf99 2.83, C110–Hf89 2.64, O115–Hf89 2.31", "CF₃COO: O117–Hf99 2.27, O123–Hf93 2.21", "CF₃COO: O124–Hf88 2.32, O130–Hf82 2.22, O130–Hf99 2.40"], "rise_from_its_starting_place_Å": 0.03, "bader_charges_e": {"Hf99": 2.76, "O109": -1.27, "O115": -1.26, "O117": -1.25, "O123": -1.25, "O124": -1.24, "O130": -1.3, "sum over the ligands": -2.35}, "gap_eV": {"r²SCAN+rVV10": 3.94, "HSE06-D3(BJ)": 5.13}, "band_edges_from_the_vacuum_eV": {"r²SCAN+rVV10": {"highest_filled": -7.32, "lowest_empty": -3.38}, "HSE06-D3(BJ)": {"highest_filled": -8.05, "lowest_empty": -2.91}}, "dipole_e_Å": -0.33}, {"state": "CF₃COOH", "formula": "C₂HO₂F₃", "bonded_neighbours_Å": {"H1": "O2 0.97"}, "bader_charges_e": {"H1": 0.61, "O8": -1.18}}]}, "run_times": ["r²SCAN+rVV10 relaxation in our DFT code, with the learned potential PET-MAD choosing the steps, 12 runs (108 to 132 atoms): 40 to 585 s each on 16 vCPUs (AMD EPYC, AMD EPYC 9755, Intel Xeon).", "r²SCAN+rVV10 single point in our DFT code, with a search for lower electronic states, 12 runs (108 to 132 atoms): 88 to 428 s each on 16 vCPUs (AMD EPYC, AMD EPYC 9755, Intel Xeon).", "search for low forms with the learned potential PET-MAD and D3(BJ), 6 runs (111 to 132 atoms): 1,175 to 4,027 s each on 16 vCPUs (AMD EPYC, Intel Xeon).", "search for low forms with the learned potential PET-MAD and D3(BJ), 2 runs (108 to 111 atoms): 1,807 to 2,414 s each on 32 vCPUs (AMD EPYC).", "rev-vdW-DF2 single point in our DFT code, with a search for lower electronic states, 3 runs (108 to 132 atoms): 42 to 168 s each on 16 vCPUs (AMD EPYC, Intel Xeon).", "RPBE single point in our DFT code, with a search for lower electronic states, 3 runs (108 to 132 atoms): 43 to 185 s each on 16 vCPUs (AMD EPYC, Intel Xeon).", "HSE06-D3(BJ) single point in our DFT code, with a search for lower electronic states (108 atoms): 19 s on one H200.", "ωB97M-V single point in our DFT code, with a search for lower electronic states (108 atoms): 45 s on one H200.", "HSE06-D3(BJ) single point in our DFT code, with a search for lower electronic states (124 atoms): 35 s on one H100.", "ωB97M-V single point in our DFT code, with a search for lower electronic states (124 atoms): 62 s on one H100.", "HSE06-D3(BJ) single point in our DFT code, with a search for lower electronic states (132 atoms): 1,312 s on 16 vCPUs (Intel Xeon).", "ωB97M-V single point in our DFT code, with a search for lower electronic states (132 atoms): 2,566 s on 16 vCPUs (AMD EPYC).", "search for a molecule's low forms with the learned potential OrbMol-v2 (8 atoms): 22 s on 8 vCPUs (AMD EPYC).", "r²SCAN+rVV10 relaxation of a molecule in our DFT code, with the learned potential OrbMol-v2 choosing the steps (8 atoms): 20 s on 16 vCPUs (AMD EPYC).", "r²SCAN+rVV10 single point of a molecule in our DFT code, with a search for lower electronic states (8 atoms): 38 s on 8 vCPUs (AMD EPYC).", "rev-vdW-DF2 single point of a molecule in our DFT code, with a search for lower electronic states (8 atoms): 27 s on 8 vCPUs (AMD EPYC).", "RPBE single point of a molecule in our DFT code, with a search for lower electronic states (8 atoms): 14 s on 8 vCPUs (AMD EPYC).", "HSE06-D3(BJ) single point of a molecule in our DFT code, with a search for lower electronic states (8 atoms): 15 s on one H200.", "ωB97M-V single point of a molecule in our DFT code, with a search for lower electronic states (8 atoms): 19 s on one H200."]}